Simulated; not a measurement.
{"formula": "NdPt2Si2", "space_group": "P4/nmm", "property": "optical response and colour of a metal", "method": {"name": "r²SCAN", "program": "our DFT code", "known_error": "In our tests on 21 metals, its reflectance near 633 nm missed the measured one by 4 percentage points in the median, but by 19 to 28 in copper, TiN and AuAl₂, and in an earlier test by 38 in VN."}, "notes": ["The spectrum is that of independent particles, without local fields or spin–orbit coupling. The free electrons' damping isn't calculated, but taken as 0.1 eV. The transitions between bands are smeared by 0.1 eV, and their lifetimes, which would smooth peaks and dips, are left out.", "A reflectance is a flat surface's at normal incidence, and the colour is that of its mirror reflection in daylight. They and ε are means over polarisations. The film is free-standing and has that mean ε, and the sunlight is AM1.5G. The sphere is far smaller than the wavelength, and a value for a range is a mean over photon energy.", "The 4f electrons of Nd are held in the core, so every transition from or to them is missing.", "The lowest plasmon is taken as the first energy at which ε₁ rises through zero with an ε₂ under 2, or under 5 if that zero is sharp. The strongest peak of energy loss can lie far higher. Over 8 eV ε₁ often grazes zero, so the plasmon can be many eV wide, and another zero could have counted. Its energy hasn't been tested against measurement.", "The remaining notes are on the crystal's structure and ground state.", "Nd is calculated as trivalent, with its 4f electrons held in the core, so their moment and levels are left out. Its PAW file is pslibrary's, regenerated with an added f projector that was set by agreement with VASP.", "The ground state's values with spin–orbit coupling are our DFT code's without it, plus the changes that VASP finds in r²SCAN, since our DFT code can't add it with our PAW files that hold 4f electrons in the core."], "values": {"unscreened_plasma_energy_of_free_electrons_eV": 4.91, "least_unscreened_plasma_energy_over_polarisations_eV": 3.34, "polarisation_of_plasmon_and_onset": "across c", "lowest_plasmon_eV": 18.02, "interband_onset_eV": null, "reflectance_percent": {"450 nm": 35, "550 nm": 44, "633 nm": 46, "650 nm": 47}, "permittivity_at_633_nm": {"ε1": -1.6, "ε2": 11}, "interband_ε2": {"0.5 eV": 45, "0.75 eV": 30, "1 eV": 25, "1.25 eV": 23, "1.5 eV": 16, "2 eV": 10, "3 eV": 9.7, "5 eV": 9.0}, "plasmonic_quality_−ε1/ε2_at_633_nm": 0.15, "colour_CIELAB": {"L*": 71, "a*": 0, "b*": 8, "C*": 8}, "sunlight_absorbed_by_an_opaque_piece_percent": 44, "daylight_through_a_10_nm_film_percent": 39, "width_of_hyperbolic_range_eV": 0.0, "absorption_of_a_small_sphere_in_water_um2_per_um3": {"400 to 700 nm": 20, "700 to 1350 nm": 7.5}, "mean_interband_ε2_from_800_to_2500_nm": 26}, "structure": {"origin_choice": 2, "cell": {"a": 4.255, "c": 9.818}, "sites": [["Nd", "2c", 0.25, 0.25, 0.2554], ["Pt", "2a", 0.75, 0.25, 0], ["Pt", "2c", 0.25, 0.25, 0.6208], ["Si", "2b", 0.75, 0.25, 0.5], ["Si", "2c", 0.25, 0.25, 0.8691]], "relaxed_in": "r²SCAN", "starting_structure": "a calculated one from the Materials Project"}, "ground_state": {"method": "r²SCAN", "program": "our DFT code", "energy_above_hull_meV_per_atom": 0, "magnetic_order_without_4f_moments": "none"}, "notes_on_the_results": {"notes": ["The free electrons' plasma energy is 4.91 eV (5.5 across c and 3.3 along c). The plasmon is given for light polarised across c, where the crystal conducts best. That polarisation's ε₁ first rises through zero at 1.92 eV, but with an ε₂ of 9.3 that is too damped to count as a plasmon. The lowest zero that is sharp, or has little loss, is the plasmon at 18.02 eV.", "For light polarised across c, the ε₂ of the transitions between bands is already over 1 at 0.3 eV, the lowest energy that is looked at, so no onset is given. A clear window, in which it stays under 1 just above the plasmon, is looked for only where the plasmon lies under 5 eV.", "At 633 nm, by axis, ε is 0.58 + 9.4i across c and −5.9 + 13i along c. Depending on the polarisation, it reflects 40% across c and 58% along c, a contrast of 18 points.", "The absorption of a small sphere of it in water has no strong, clear peak between 0.5 and 5 eV, but rises to 50 μm² per μm³ by 5 eV. The sphere's plasmon needs ε₁ near −3.5 and a small ε₂.", "From 5.36 eV to 6.81 eV, ε₁ is negative for one polarisation and positive for another, and that is the widest of several such stretches. But to count as hyperbolic it has to be larger in size than ε₂ in both, and no such range is 0.05 eV wide. Within that stretch it comes nearest at 6.60 eV, where ε is 1.5 + 7.3i across c and −0.80 + 6.5i along c."]}, "run_times": {"this_property": ["Our DFT code, r²SCAN single point with independent-particle optics (10 atoms, 300 k-points, 83 empty bands): 36 min on 4 vCPUs (Intel Xeon)."]}}